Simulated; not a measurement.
{"material": "amorphous Dy₀.₇Mg₀.₃O₁.₃₅ on GaN", "family": "amorphous insulators on GaN and silicon carbide", "design": {"channel": "GaN", "host": "Dy", "guest": "Mg", "share": 0.3, "nitrogen": 0}, "what": "one cell of amorphous Dy₀.₇Mg₀.₃O₁.₃₅", "formula": "Dy30Mg13O58", "method": "Quenched from the melt with the learned potential PET-MAD, which also gave the vibrations, and relaxed with its cell in r²SCAN (our DFT code). The gap with vibrations is from one snapshot, so its difference from the gap at rest is noisy. A gap is at Γ. It passes over one filled level for every 20 anions, and up to as many empty ones that are spread over fewer than ten atoms. The optical permittivity is from r²SCAN in VASP.", "check_against_measurements": {"summary": "Barriers for holes were compared with 18 photoemission values from three groups, mostly of simple oxides on GaN. A change of insulator within one group's values was 0.63 eV off, against 1.03 eV for predicting no change, but among the metal oxides alone it was hardly better than predicting no change. Barriers for electrons failed the same check (1.6 eV off, no better than no change), and oxynitrides, the interface's own dipole and the other properties are unchecked.", "properties": {"barrier for holes": {"bar": "missed, with an error in a change of 0.63 eV, where 0.5 was allowed and predicting no change gives 1.03", "least_change_taken_as_resolved": "0.65 eV"}}, "failed": {"barrier for electrons": "an error in a change of 1.63 eV, against a bar of 0.50 and 1.60 for predicting no change"}}, "known_limit": "Against 12 measured cases on GaN and SiC, ten of this method's conduction edges were within about 0.8 eV, as often high as low. MgO's was about 3 eV too low, and that of an oxide of Al and Ti 1.5 eV too high. So a change in the barrier for electrons between insulators was no better than predicting none. Where our DFT code holds a lanthanide's 4f shell in the core, it uses pslibrary's PAW files with an added f projector. That projector was set by agreement with VASP, so a repeat in VASP isn't wholly independent.", "caveats": ["The learned potential treated Dy as Y. DFT has Dy with its 4f shell in the core, so the edges leave out any 4f levels.", "By our own rule, a cell is partly crystallised if its cations' strongest Bragg peak is over half a perfect crystal's. Glassy ones have 0.15 to 0.4 of it, and some lie between.", "The hybrid's gaps of these glasses can miss those of real films by about 2 eV either way. Silica's is 9.9 eV against a measured 8.9 (Afanas'ev and Stesmans, 2000), and MgO's barriers on GaN are 2.3 eV for holes and 0.1 for electrons, against a measured 1.2 and 2.8 (Supardan and colleagues, 2019)."], "quench_ps": 14.1, "partly_crystallised": false, "density_g_cm3": 6.853, "optical_permittivity_zz": 3.574, "gap_ev": {"r2scan": 3.589, "hse06": 4.554, "dielectric_dependent_pbe0": 5.549, "dielectric_dependent_pbe0_with_vibrations": 5.209}, "cations": {"Dy": {"anions_around": 5.733, "median_bond_angstrom": 2.273}, "Mg": {"anions_around": 4.538, "median_bond_angstrom": 1.997}}, "largest_force_left_ev_angstrom": 0.039, "structure_from_learned_potential": {"lattice_angstrom": [[11.414, 0.0, 0.0], [0.0, 11.414, 0.0], [0.0, 0.0, 11.414]], "sites_fractional": [["O", 0.647, 0.3775, 0.9496], ["Dy", 0.7219, 0.0638, 0.5091], ["Dy", 0.2027, 0.136, 0.7379], ["O", 0.8608, 0.176, 0.5905], ["Dy", 0.3722, 0.6828, 0.7745], ["O", 0.9584, 0.7795, 0.6099], ["O", 0.8514, 0.2326, 0.8259], ["Dy", 0.5423, 0.7808, 0.0483], ["O", 0.3606, 0.2573, 0.4174], ["O", 0.3247, 0.0652, 0.8699], ["Dy", 0.3022, 0.9174, 0.9951], ["O", 0.3511, 0.5389, 0.6241], ["O", 0.6838, 0.0101, 0.6941], ["O", 0.0981, 0.1727, 0.9052], ["Mg", 0.9693, 0.278, 0.9451], ["Dy", 0.1801, 0.9984, 0.273], ["O", 0.6329, 0.1798, 0.1274], ["O", 0.5047, 0.3334, 0.6343], ["Dy", 0.8346, 0.7047, 0.1669], ["O", 0.6914, 0.6639, 0.5703], ["O", 0.2842, 0.3105, 0.7722], ["Dy", 0.9305, 0.8616, 0.4357], ["O", 0.789, 0.6837, 0.7925], ["Mg", 0.8708, 0.0768, 0.7398], ["O", 0.5928, 0.1123, 0.3766], ["O", 0.0484, 0.0349, 0.6798], ["O", 0.9637, 0.5823, 0.4341], ["O", 0.0173, 0.4373, 0.9339], ["O", 0.3657, 0.9752, 0.3544], ["O", 0.9847, 0.4547, 0.6656], ["Dy", 0.87, 0.611, 0.6243], ["Mg", 0.0654, 0.8376, 0.0971], ["Dy", 0.4797, 0.352, 0.8231], ["O", 0.3726, 0.7312, 0.9762], ["O", 0.7672, 0.4384, 0.5582], ["O", 0.2054, 0.4745, 0.4166], ["O", 0.2818, 0.0598, 0.1216], ["Dy", 0.6631, 0.8148, 0.6892], ["O", 0.5552, 0.5735, 0.0718], ["Dy", 0.7932, 0.49, 0.3593], ["Mg", 0.5352, 0.5859, 0.2537], ["O", 0.8979, 0.5321, 0.1612], ["O", 0.1307, 0.2986, 0.1307], ["O", 0.3963, 0.2455, 0.165], ["Dy", 0.1375, 0.4427, 0.7905], ["Dy", 0.0663, 0.8581, 0.7482], ["O", 0.5514, 0.1767, 0.8558], ["Mg", 0.8488, 0.3258, 0.6718], ["Dy", 0.6776, 0.5652, 0.9201], ["Dy", 0.4881, 0.0237, 0.7672], ["O", 0.7417, 0.8774, 0.4853], ["Dy", 0.3046, 0.8835, 0.535], ["Mg", 0.0238, 0.0244, 0.9593], ["O", 0.8984, 0.9504, 0.8578], ["Dy", 0.0391, 0.4085, 0.4813], ["O", 0.9813, 0.7842, 0.2666], ["O", 0.1251, 0.8904, 0.932], ["Dy", 0.3233, 0.3472, 0.5752], ["Mg", 0.026, 0.5742, 0.0296], ["O", 0.2172, 0.8218, 0.1784], ["O", 0.362, 0.0642, 0.6133], ["O", 0.23, 0.5814, 0.8656], ["O", 0.6679, 0.3812, 0.2684], ["Dy", 0.1188, 0.6508, 0.3115], ["Dy", 0.7592, 0.2136, 0.2634], ["O", 0.9629, 0.7286, 0.0157], ["O", 0.3944, 0.4846, 0.2206], ["Dy", 0.7079, 0.1994, 0.9524], ["O", 0.4893, 0.826, 0.573], ["Dy", 0.5776, 0.5052, 0.5908], ["Dy", 0.0281, 0.1222, 0.4947], ["Mg", 0.4324, 0.1129, 0.4576], ["Dy", 0.5997, 0.7597, 0.4233], ["Dy", 0.5333, 0.3702, 0.1219], ["Dy", 0.2694, 0.3384, 0.2761], ["O", 0.5061, 0.7606, 0.2437], ["O", 0.1348, 0.2678, 0.5861], ["O", 0.5087, 0.5804, 0.4283], ["Mg", 0.9817, 0.3872, 0.1694], ["Dy", 0.2678, 0.219, 0.0108], ["O", 0.489, 0.9557, 0.0629], ["O", 0.8869, 0.2406, 0.1014], ["Dy", 0.3182, 0.5604, 0.0489], ["O", 0.1496, 0.5607, 0.1491], ["O", 0.8737, 0.0589, 0.3811], ["O", 0.1211, 0.1719, 0.3316], ["O", 0.2722, 0.7304, 0.406], ["Dy", 0.4755, 0.0785, 0.2011], ["Mg", 0.0249, 0.1681, 0.186], ["O", 0.2475, 0.8148, 0.7019], ["O", 0.9235, 0.3402, 0.334], ["O", 0.7105, 0.6512, 0.2999], ["Mg", 0.3409, 0.5859, 0.4598], ["O", 0.1089, 0.9455, 0.4527], ["O", 0.5236, 0.8351, 0.8211], ["Mg", 0.8471, 0.7962, 0.9112], ["Mg", 0.3534, 0.8114, 0.2775], ["O", 0.3778, 0.3875, 0.9838], ["O", 0.0333, 0.0075, 0.1315], ["O", 0.7237, 0.7448, 0.0158], ["O", 0.5436, 0.5507, 0.7862]]}, "structure_after_r2scan": {"lattice_angstrom": [[11.088, 0.157, -0.143], [0.157, 11.553, 0.169], [-0.143, 0.169, 11.58]], "sites_fractional": [["O", 0.6669, 0.3893, 0.9507], ["Dy", 0.699, 0.0779, 0.5001], ["Dy", 0.196, 0.1255, 0.747], ["O", 0.8455, 0.179, 0.584], ["Dy", 0.3882, 0.7244, 0.7713], ["O", 0.9203, 0.7958, 0.6142], ["O", 0.8577, 0.2351, 0.8154], ["Dy", 0.5421, 0.779, 0.0874], ["O", 0.3276, 0.2384, 0.412], ["O", 0.3321, 0.055, 0.8776], ["Dy", 0.2882, 0.9241, 0.0109], ["O", 0.2609, 0.4796, 0.605], ["O", 0.6817, 0.0287, 0.6859], ["O", 0.101, 0.1705, 0.9159], ["Mg", 0.9822, 0.3012, 0.9138], ["Dy", 0.1428, 0.9977, 0.2683], ["O", 0.6859, 0.1707, 0.1392], ["O", 0.5194, 0.3391, 0.6458], ["Dy", 0.8314, 0.6765, 0.1748], ["O", 0.6856, 0.6744, 0.5911], ["O", 0.2991, 0.2933, 0.7893], ["Dy", 0.9028, 0.8671, 0.4289], ["O", 0.8046, 0.6804, 0.8054], ["Mg", 0.8521, 0.0847, 0.7295], ["O", 0.5471, 0.0858, 0.3859], ["O", 0.0313, 0.0397, 0.6921], ["O", 0.9686, 0.5832, 0.4592], ["O", 0.041, 0.456, 0.9304], ["O", 0.3225, 0.952, 0.3728], ["O", 0.9972, 0.4487, 0.6805], ["Dy", 0.8764, 0.6061, 0.6317], ["Mg", 0.0391, 0.8442, 0.0967], ["Dy", 0.4981, 0.3543, 0.8306], ["O", 0.3918, 0.747, 0.9743], ["O", 0.7661, 0.4521, 0.5757], ["O", 0.2033, 0.481, 0.3692], ["O", 0.2403, 0.0762, 0.1191], ["Dy", 0.7153, 0.8359, 0.6906], ["O", 0.5683, 0.5752, 0.0816], ["Dy", 0.8139, 0.4747, 0.3802], ["Mg", 0.5398, 0.5751, 0.275], ["O", 0.9361, 0.5214, 0.217], ["O", 0.1727, 0.313, 0.1107], ["O", 0.4284, 0.2394, 0.1554], ["Dy", 0.1747, 0.4515, 0.7798], ["Dy", 0.0455, 0.8639, 0.7475], ["O", 0.5618, 0.179, 0.8834], ["Mg", 0.8608, 0.326, 0.6596], ["Dy", 0.6715, 0.5803, 0.9171], ["Dy", 0.4984, 0.0387, 0.7711], ["O", 0.7075, 0.8861, 0.4931], ["Dy", 0.2538, 0.8533, 0.5231], ["Mg", 0.0033, 0.0252, 0.9409], ["O", 0.8706, 0.942, 0.845], ["Dy", 0.0818, 0.4234, 0.5037], ["O", 0.9565, 0.7862, 0.2642], ["O", 0.1078, 0.8868, 0.9297], ["Dy", 0.3412, 0.2962, 0.5848], ["Mg", 0.0887, 0.6157, 0.9682], ["O", 0.1993, 0.8323, 0.1712], ["O", 0.3681, 0.0911, 0.6235], ["O", 0.2327, 0.605, 0.8634], ["O", 0.7088, 0.3695, 0.2659], ["Dy", 0.1005, 0.6298, 0.2869], ["Dy", 0.8507, 0.2182, 0.2502], ["O", 0.962, 0.714, 0.0274], ["O", 0.4205, 0.4714, 0.2134], ["Dy", 0.7364, 0.2117, 0.962], ["O", 0.4166, 0.7365, 0.5711], ["Dy", 0.5816, 0.5125, 0.604], ["Dy", 0.0089, 0.1419, 0.4867], ["Mg", 0.3902, 0.0855, 0.4488], ["Dy", 0.5774, 0.7486, 0.4451], ["Dy", 0.567, 0.3717, 0.1275], ["Dy", 0.2891, 0.3446, 0.2613], ["O", 0.4832, 0.7417, 0.2646], ["O", 0.1388, 0.2482, 0.5937], ["O", 0.4986, 0.5578, 0.4408], ["Mg", 0.0388, 0.4294, 0.1053], ["Dy", 0.3015, 0.2201, 0.9981], ["O", 0.4736, 0.9499, 0.0951], ["O", 0.9185, 0.271, 0.0732], ["Dy", 0.3485, 0.5634, 0.0426], ["O", 0.1681, 0.5671, 0.1192], ["O", 0.8488, 0.0556, 0.3817], ["O", 0.0535, 0.1636, 0.288], ["O", 0.2339, 0.7175, 0.3994], ["Dy", 0.5269, 0.0868, 0.2023], ["Mg", 0.074, 0.1725, 0.1114], ["O", 0.2325, 0.8374, 0.7079], ["O", 0.9392, 0.3241, 0.4123], ["O", 0.7066, 0.6439, 0.3193], ["Mg", 0.3226, 0.5812, 0.4723], ["O", 0.0787, 0.9504, 0.4534], ["O", 0.538, 0.8489, 0.781], ["Mg", 0.8447, 0.7921, 0.9251], ["Mg", 0.3272, 0.8067, 0.2839], ["O", 0.3959, 0.3967, 0.9802], ["O", 0.9962, 0.0109, 0.1088], ["O", 0.7184, 0.7457, 0.0235], ["O", 0.5272, 0.557, 0.7907]]}, "run_times": ["r²SCAN and HSE06 on the channel's crystal in our DFT code (4 atoms): 11 s on 16 vCPUs (Intel Xeon).", "melt, quench and vibrations of the glass with PET-MAD, 6 runs (101 atoms): 882 to 2,712 s each on 4 vCPUs (AMD EPYC, Intel Xeon).", "r²SCAN relaxation of the glass in our DFT code, 6 runs (101 atoms): 106 to 504 s each on 16 vCPUs (AMD EPYC, Intel Xeon).", "levels of the glass in our DFT code, once with HSE06 and twice with dielectric-dependent PBE0, 6 runs (101 atoms): 203 to 520 s each on 16 vCPUs (AMD EPYC, Intel Xeon).", "melt and quench of the insulator on the channel with PET-MAD, 10 runs (285 atoms): 888 to 1,859 s each on 16 vCPUs (AMD EPYC, Intel Xeon).", "r²SCAN relaxation of the stack in our DFT code, 10 runs (375 atoms): 327 to 2,000 s each on 16 vCPUs (AMD EPYC, Intel Xeon)."]}